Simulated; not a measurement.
{"formula": "Na3Mg2NpSe6", "space_group": "C2/m", "property": "effective masses", "method": {"name": "r²SCAN without spin–orbit coupling or phonons, as the bare bands' conductivity masses, averaged over each edge's carriers at 300 K", "program": "The DFT code and BoltzTraP2 26.3.1"}, "notes": ["A carrier's mass is the harmonic mean over directions.", "The distance to the next band is the least at one k-point, among the states within 0.1 eV of the edge.", "The moments are held in their order, which a real crystal may have lost at 300 K. Another order, even of nearly the same energy, can halve or double a heavy mass.", "In reality an actinide's 5f bands are much changed by spin–orbit coupling and by correlation, which are left out, so the figures for any edge that is made of them are only a rough guide.", "The remaining notes are on the crystal's structure and ground state.", "A partly filled 5f shell has several states in r²SCAN, and a calculation can end in one that is up to 0.1 eV per atom above the lowest, with another gap and another ranking of the magnetic orders.", "The ground state's moments on neptunium are the spins alone, without the orbital moments that spin–orbit coupling brings. The real moments on neptunium, and their order, may be quite different, or they may vanish.", "r²SCAN puts the filled 5f levels of neptunium too high and the empty ones too low, so the real gap may be much wider than r²SCAN's.", "r²SCAN can choose the wrong magnetic order, or give one to a crystal that really has none."], "caution": "Some of these results are doubtful; see the notes after them.", "values": {"electron_mass_mₑ": 3.6, "electron_masses_by_direction_mₑ": {"along a": 1.9, "along b": 3.8, "normal to the ab plane": 38}, "electron_density_of_states_mass_mₑ": 6.2, "effective_density_of_conduction_states_at_300_K_per_cm3": 3.8e+20, "distance_to_the_next_conduction_band_of_its_spin_eV": 0.0, "hole_mass_mₑ": 5.9, "hole_masses_by_direction_mₑ": {"along a": 3.1, "along b": 6.3, "normal to the ab plane": 44}, "hole_density_of_states_mass_mₑ": 6.7, "effective_density_of_valence_states_at_300_K_per_cm3": 4.4e+20, "distance_to_the_next_valence_band_of_its_spin_eV": 0.01}, "structure": {"cell": {"a": 6.878, "b": 11.912, "c": 7.313, "beta": 108.26}, "sites": [["Na", "2a", 0, 0, 0], ["Na", "4g", 0, 0.3335, 0], ["Mg", "4h", 0, 0.1667, 0.5], ["Np", "2d", 0, 0.5, 0.5], ["Se", "4i", 0.2415, 0, 0.7228], ["Se", "8j", 0.2409, 0.3335, 0.7237]], "relaxed_in": "r²SCAN", "starting_structure": "a calculated one from the Alexandria database"}, "ground_state": {"method": "r²SCAN", "program": "dft", "energy_above_hull_meV_per_atom": 32, "magnetic_order": "antiferromagnetic"}, "notes_on_the_results": {"notes": ["HSE06 puts a band edge in another valley, so the masses may differ from these.", "The magnetic cell is twice as large as the crystal's primitive cell. That folds the bands, so the next band can be the same one, brought from another wavevector."], "on_the_method": {"known_error": "We have no test on magnets or on bands as narrow as its electrons' and holes', whose masses depend strongly on the functional, and whose real carriers often hop as small polarons."}}, "run_times": {"this_property": ["r²SCAN single point with band energies, 6 runs (24 atoms, 80 k-points, spin-polarised): from 5.0 min (bands at 38 k-points) to 15 min (bands at 320 k-points) on 16 vCPUs, summing to 46 min.", "BoltzTraP2, band interpolation and Boltzmann transport (24 atoms, 22 bands, 515 irreducible k-points): 12 s on 4 vCPUs (AMD EPYC).", "Together these used 12 vCPU-hours."]}}